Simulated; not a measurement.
{"formula": "Sr4Si2O7F2", "space_group": "P2_1/c", "property": "band gap under pressure", "method": {"name": "r²SCAN, from cells of slightly less and more volume with the shape and atoms relaxed, at 0 K", "program": "dft", "known_error": "In our tests of r²SCAN on nine mostly stiff crystals without moments, the gap's dE/d ln V was on average 1.0 eV from the measured one and its dE/dP 7 meV per GPa, though a soft crystal's error per GPa can be many times that."}, "notes": ["The remaining notes are on the crystal's structure and ground state.", "The gap in r²SCAN is typically 20 to 30% too narrow, by our tests."], "caution": "Some of these results are doubtful; see the notes after them.", "values": {"gap_slope_with_pressure_meV_per_GPa": 60.6, "gap_slope_with_log_volume_eV": -4.74, "least_direct_gap_slope_with_log_volume_eV": null, "hydrostatic_bulk_modulus_GPa": 78.3}, "structure": {"cell": {"a": 7.951, "b": 11.092, "c": 11.314, "beta": 110.26}, "sites": [["Sr", "4e", 0.0297, 0.0885, 0.3051], ["Sr", "4e", 0.1692, 0.6363, 0.5795], ["Sr", "4e", 0.3371, 0.1361, 0.9192], ["Sr", "4e", 0.4669, 0.5767, 0.181], ["Si", "4e", 0.1474, 0.199, 0.6288], ["Si", "4e", 0.2654, 0.7, 0.8668], ["O", "4e", 0.06, 0.7268, 0.8708], ["O", "4e", 0.132, 0.2329, 0.4859], ["O", "4e", 0.1999, 0.06, 0.6691], ["O", "4e", 0.2684, 0.2115, 0.2389], ["O", "4e", 0.2793, 0.5609, 0.8276], ["O", "4e", 0.2721, 0.7111, 0.2543], ["O", "4e", 0.3954, 0.7343, 0.0076], ["F", "4e", 0.0746, 0.0061, 0.9013], ["F", "4e", 0.4265, 0.503, 0.6034]], "relaxed_in": "r²SCAN", "starting_structure": "a guess, made by putting other elements into another crystal's structure, and relaxing or resizing it with learned potentials"}, "ground_state": {"method": "r²SCAN", "program": "dft", "energy_above_hull_meV_per_atom": 0, "band_gap_eV": 5.0, "magnetic_order": "none"}, "notes_on_the_results": {"notes": ["With 2% less and more volume (steps of 0.02 in ln V), and the shape and atoms relaxed, the pressure changes by +1.61 and −1.52 GPa, which is a bulk modulus of 78.3 GPa. Each 1% of volume changes a by 0.29%, b by 0.33% and c by 0.38%, and the angles too.", "The r²SCAN gap changes by +97 meV when squeezed and by −93 meV when stretched, so dE/d ln V is −4.74 eV and dE/dP is 60.6 meV per GPa.", "The least direct gap changes by +84 meV when squeezed and by −99 meV when stretched. Those make no single slope. The squeezed side alone gives a dE/d ln V of −4.19 eV and the stretched side −4.94, and neither counts as a result."]}, "run_times": {"this_property": ["r²SCAN relaxation in a fixed cell, 7 runs (60 atoms, 48 k-points): from 76 s (5 steps) to 2.6 min (4 steps) on 16 vCPUs (Intel Xeon), summing to 13 min.", "r²SCAN single point with band energies, 3 runs (60 atoms, 12 k-points, bands at 22 k-points): 23 to 30 s each on 16 vCPUs (Intel Xeon), summing to 80 s.", "Together these used 3.8 vCPU-hours."]}}